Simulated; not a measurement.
{"formula": "Sc3IrGe3", "space_group": "Cmcm", "property": "Mössbauer parameters", "of": {"nucleus": "193Ir"}, "method": {"name": "r²SCAN", "program": "dft", "known_error": "These runs use's own PAW data, which differ from the ground state's."}, "notes": ["Spin–orbit coupling is left out, which can move the gradients at and beside Ir. In our tests it moved some heavy elements' by next to nothing, and Bi's in Bi₂Se₃ by over half."], "caution": "The crystal's structure or ground state is in some doubt; see the notes after the results.", "structure": {"cell": {"a": 3.973, "b": 9.897, "c": 12.838}, "sites": [["Sc", "4c", 0, 0.0127, 0.25], ["Sc", "8f", 0, 0.2959, 0.0988], ["Ir", "4a", 0, 0, 0], ["Ge", "4c", 0, 0.7404, 0.25], ["Ge", "8f", 0, 0.4208, 0.5995]], "relaxed_in": "r²SCAN", "starting_structure": "a calculated one from the Alexandria database"}, "values": {"sites": {"Ir": {"isomer_shift_mm_per_s": -0.06, "quadrupole_splitting_mm_per_s": 1.58, "Vzz_1e21_V_per_m2": 9.79, "asymmetry": 0.53, "Vzz_axis": "at 54° to its shortest bond (to Ge)"}}}, "ground_state": {"method": "r²SCAN", "program": "dft", "energy_above_hull_meV_per_atom": 79, "magnetic_order": "none"}, "notes_on_the_results": {"notes": ["The parameters are for atoms at rest. Velocities are for the γ ray of 73 keV. The splitting has the sign of eQVzz, for the ground level's tabulated quadrupole moment Q of +751 mb (Stone, IAEA, INDC(NDS)-0833, 2021).", "By Löwdin's projections in the DFT code, Ir's d orbitals hold 8.08 electrons, and dxy + dx²−y² − (dxz + dyz)/2 − dz² is +0.13, with z along the axis of Vzz. These counts move charge from anions to cations, so they compare only between sites with like neighbours, and to about 0.03 electron. A positive imbalance makes Vzz more positive, but uneven p orbitals, which aren't counted, often outweigh it.", "The isomer shift is against Ir metal, from the density at the nucleus by a straight line that is fitted to the measured shifts of 7 sites. So few sites make the known error itself unsure, and five of them are complex ions, which we calculated in salts of our own choice.", "The remaining notes are on the crystal's structure and ground state.", "Another structure of this formula, one built by analogy with a form of Sc₃IrSi₃, in space group Pnma, lies 59 meV per atom below the crystal."]}, "run_times": {"this_property": ["r²SCAN single point with electric field gradients (14 atoms, 864 k-points): 2.3 min on 4 vCPUs (Intel Xeon).", "r²SCAN single point with electric field gradients on a coarser k-mesh as a check (14 atoms, 450 k-points): 3.7 min on 4 vCPUs (Intel Xeon).", "r²SCAN single point (14 atoms, 450 k-points): 33 s on 16 vCPUs (Intel Xeon).", "Together these used 33 vCPU-minutes."]}}